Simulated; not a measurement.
{"formula": "CaPdAl6", "space_group": "P4/mmm", "property": "relaxed structure and formation energy", "method": {"name": "r²SCAN", "program": "dft", "known_error": "On alloys and other crystals with few anions or none in our tests, it missed measured formation enthalpies by 0.05 eV per atom and volumes by 1.5% on average. Its competing phases and elements may have used any of our builds. Put on one zero, their energies agreed within 0.13 meV per atom in nine of ten, but about one magnetic run in fifty ended in another state."}, "notes": ["A learned potential took the relaxation's first steps, and DFT finished it. No distortion of lower symmetry was looked for, except any that an order of spins or orbitals brings, so the crystal may be unstable against one.", "The hull is built from a list of measured and predicted phases of these elements, in the same method. Most of those were relaxed by a learned potential and then loosely by DFT, which in a few left the potential's cell as it was.", "In our tests the cohesive energies of 22 transition metals missed by 0.4 eV per atom on average, and a compound carries its elements' errors in proportion.", "The states at the Fermi level are averaged over about 0.1 eV.", "A label such as Al1 counts that element's sites, in the structure's order.", "The formation energy is relative to fcc Ca, fcc Pd (ferromagnetic in r²SCAN, unlike the real metal; the moments lower that metal by about 10 meV per Pd atom) and fcc Al.", "Our list of phases has no other structure of this formula, so none was compared."], "structure": {"cell": {"a": 4.243, "c": 8.576}, "sites": [["Ca", "1a", 0, 0, 0], ["Pd", "1b", 0, 0, 0.5], ["Al", "2h", 0.5, 0.5, 0.1481], ["Al", "4i", 0, 0.5, 0.3335]], "relaxed_in": "r²SCAN", "before_relaxation": {"source": "a calculated one from the Alexandria database", "space_group": "P4/mmm", "cell": {"a": 4.211, "c": 8.787}, "sites": [["Ca", "1a", 0, 0, 0], ["Pd", "1b", 0, 0, 0.5], ["Al", "2h", 0.5, 0.5, 0.1455], ["Al", "4i", 0, 0.5, 0.3315]]}}, "values": {"formation_energy_eV_per_atom": -0.412, "energy_above_hull_meV_per_atom": 18, "cohesive_energy_eV_per_atom": 3.88, "band_gap_eV": 0.0, "states_at_fermi_level_per_eV_per_atom": 0.28, "unenhanced_sommerfeld_coefficient_mJ_per_K2_per_mol_of_atoms": 0.65, "density_g_per_cm3": 3.32, "volume_Å3_per_atom": 19.3, "magnetic_order": "none", "dimensions_of_bonding": 3, "is_polar": false, "nearest_neighbours_Å": {"Al–Al": 2.54, "Pd–Al": 2.56, "Ca–Al": 3.26}, "neighbours": {"Ca": "16 Al (8 at 3.26 and 8 at 3.56 Å)", "Pd": "8 Al at 2.56 Å [cube]", "Al1": "5 Al (1 at 2.54 and 4 at 2.65 Å) and 4 Ca at 3.26 Å", "Al2": "2 Pd at 2.56 Å, 7 Al (2 at 2.65, 1 at 2.86 and 4 at 3.00 Å) and 2 Ca at 3.56 Å"}, "lowest_mixture_of_other_formulas": [{"formula": "Ca2Pd3Al9", "space_group": "Cmcm", "share_of_atoms": 0.583, "formation_energy_eV_per_atom": -0.659, "structure_is_by_analogy": true}, {"formula": "Al", "share_of_atoms": 0.292}, {"formula": "CaAl2", "space_group": "Fd-3m", "share_of_atoms": 0.125, "formation_energy_eV_per_atom": -0.363, "structure_is_from": "the Materials Project"}], "energy_above_that_mixture_meV_per_atom": 18}, "notes_on_the_results": {"notes": ["The relaxed crystal is itself among the listed phases, one from Alexandria.", "No moments survive from a start with parallel spins."]}, "run_times": {"relaxation_and_ground_state": ["The learned potential PET-MAD, first guess at the structure, which DFT may not use (8 atoms): 13 s on 4 vCPUs (Intel Xeon).", "r²SCAN single point, 4 runs (8 atoms): from 4 s (196 k-points, light settings) to 9 s (576 k-points) on 4 vCPUs, summing to 26 s.", "r²SCAN relaxation, 2 runs (8 atoms): 9 s (216 k-points, 7 steps) and 12 s (576 k-points, 6 steps) on 4 vCPUs.", "r²SCAN single point with band energies (8 atoms, 294 k-points, bands at 148 k-points): 8 s on 4 vCPUs (Intel Xeon 6975P-C).", "Together these used 4.5 vCPU-minutes."]}}